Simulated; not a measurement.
{"formula": "CrGeON", "space_group": "P4/nmm", "property": "magnetocrystalline anisotropy and orbital moments", "method": {"name": "r²SCAN with spin–orbit coupling, in the projected form, by second variation, summed by tetrahedra", "program": "dft", "known_error": "On 20 ferromagnetic metals in our tests, given their measured structures and orders, it had the measured easy direction for 16 and the anisotropy constant within a factor of two for 10, but another order can reverse its sign. r²SCAN has no unique form for spins that can tilt. On 60 random magnets with small cells, in the DFT code but with smearing, older PAW data and coarser k-meshes, the spin–orbit part in its multicollinear form, which we trust less, differed from the projected form's by a median of 21%, and had the other sign for 6. In the projected form, second variation came within 10% of self-consistent runs for 56 of the 58 of those that had both."}, "notes": ["These values belong to the calculated collinear order, which may well not be the real one, and another order would have others.", "The anisotropy is for 0 K, and includes the dipolar energy. We haven't tested the orbital moments against measurements.", "The remaining notes are on the crystal's structure and ground state.", "r²SCAN+rVV10 can give a metal moments that are too large, or that the real one lacks, and can choose the wrong order."], "caution": "The crystal's structure or ground state is in some doubt; see the notes after the results.", "values": {"anisotropy_constant_MJ_per_m3": 0.24, "anisotropy_energy_meV_per_magnetic_atom": 0.077, "easy_axis": "c", "direction_is_clear_of_the_k_point_error": true, "orbital_moments_μB": {"spins along c": {"Cr": 0.001}, "spins along a": {"Cr": -0.019}}}, "structure": {"origin_choice": 2, "cell": {"a": 3.621, "c": 7.943}, "sites": [["Cr", "2a", 0.75, 0.25, 0], ["Ge", "2c", 0.25, 0.25, 0.373], ["O", "2b", 0.75, 0.25, 0.5], ["N", "2c", 0.25, 0.25, 0.9169]], "relaxed_in": "r²SCAN+rVV10", "starting_structure": "a calculated one from the Open Quantum Materials Database"}, "ground_state": {"method": "r²SCAN+rVV10", "program": "dft", "energy_above_hull_meV_per_atom": 576, "magnetic_order": "antiferromagnetic", "kind_of_order_is_decided_in_this_method": false}, "notes_on_the_results": {"notes": ["In the calculated order, spins are parallel out to 7.68 Å, and opposed in all of the Cr–Cr pairs at 7.94 Å and in none at 8.10 Å. The real crystal's pattern can be another.", "Spin–orbit coupling is added to the collinear state by second variation. In r²SCAN the spin moments within atomic spheres are Cr ±1.96, N ±0.21 μB.", "The easy axis is c. Spins at right angles to it, along a, cost 0.077 meV per magnetic atom more, so K = 0.238 MJ/m³, to within about 0.046 from the k-points and how they are summed.", "In meV per magnetic atom, the energy along a less that along c is made of +0.146 from spin–orbit coupling in second variation with smearing, +0.030 from removing the smearing and −0.098 from the dipolar fields between the atoms (without a sample's shape). Half the change in each element's spin–orbit energy is Cr +0.145, Ge +0.000, O +0.000, N +0.001. That splits what two elements cause together equally between them, and would add up to the first part if second order were exact.", "Orbital moments are means over a site's atoms, projected on orthogonalised (Löwdin) atomic orbitals, in second variation, and positive where parallel to the atom's spin.", "The dipolar part is summed over the spin density of the run without spin–orbit coupling. It leaves out each atom's field on itself, taking an atom to be all the points that lie nearest to it. With touching spheres as the atoms, it would be −0.078 meV per magnetic atom, in place of −0.098.", "In its projected form, r²SCAN sees the spin density only along the direction that is being tested, so a tilt of the spins away from that direction has no exchange field.", "The finest k-mesh has 1,600 points. The directions' energies are summed on it by tetrahedra, which have no smearing but converge more slowly with the k-mesh. The density, the spin and orbital moments and the elements' shares have a Gaussian smearing of 0.1 eV. The PAW data and the cutoff, of 594 eV, are the defaults of the DFT code.", "The remaining notes are on the crystal's structure and ground state.", "The magnetic order is undecided, since the lowest states are too close to rank with confidence.", "The ground state's bands, in r²SCAN+rVV10, touch or overlap only slightly, and that functional can close a real gap."]}, "run_times": {"this_property": ["r²SCAN single point (16 atoms, 200 k-points, spin-polarised): 37 s on 4 vCPUs (Intel Xeon).", "NumPy and SciPy, dipolar sum over the spin density: 14 s on 4 vCPUs (Intel Xeon).", "r²SCAN single point with force-theorem magnetic anisotropy, continued from the converged state (16 atoms, 200 k-points, 1,600-point k-mesh for the non-self-consistent bands, spin-polarised): 7.3 min on 4 vCPUs (Intel Xeon).", "Together these used 32 vCPU-minutes."]}}